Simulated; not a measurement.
{"formula": "CsKSe", "space_group": "Pnma", "property": "relaxed structure and formation energy", "method": {"name": "r²SCAN+rVV10", "program": "dft"}, "notes": ["A learned potential took the relaxation's first steps, and DFT finished it. No distortion of lower symmetry was looked for, except any that an order of spins or orbitals brings, so the crystal may be unstable against one.", "The hull is built from a list of measured and predicted phases of these elements, in the same method. Most of those were relaxed by a learned potential and then loosely by DFT, which in a few left the potential's cell as it was.", "The formation energy is relative to bcc Cs, bcc K and trigonal Se.", "The gap in r²SCAN+rVV10 is typically 20 to 30% too narrow, by our tests."], "structure": {"cell": {"a": 8.775, "b": 5.34, "c": 9.617}, "sites": [["Cs", "4c", 0.0139, 0.25, 0.1858], ["K", "4c", 0.1499, 0.25, 0.5781], ["Se", "4c", 0.2768, 0.25, 0.8968]], "relaxed_in": "r²SCAN+rVV10", "before_relaxation": {"source": "a calculated one from the Open Quantum Materials Database", "space_group": "Pnma", "cell": {"a": 8.984, "b": 5.341, "c": 9.956}, "sites": [["Cs", "4c", 0.0224, 0.25, 0.1781], ["K", "4c", 0.1449, 0.25, 0.5741], ["Se", "4c", 0.2749, 0.25, 0.8892]]}}, "values": {"formation_energy_eV_per_atom": -1.34, "energy_above_hull_meV_per_atom": 0, "cohesive_energy_eV_per_atom": 2.81, "band_gap_eV": 2.77, "gap_is_direct": true, "least_direct_gap_eV": 2.77, "density_g_per_cm3": 3.7, "volume_Å3_per_atom": 37.55, "magnetic_order": "none", "dimensions_of_bonding": 3, "is_polar": false, "nearest_neighbours_Å": {"K–Se": 3.25, "Cs–Se": 3.61}, "neighbours": {"Cs": "5 Se (1 at 3.61, 2 at 3.78 and 2 at 3.82 Å) and 2 K at 3.79 Å [1 more Se at 4.52 Å]", "K": "4 Se (2 at 3.25, 1 at 3.26 and 1 at 3.28 Å) [KSe₄ tetrahedron, angles 104 to 116°]", "Se": "4 K (2 at 3.25, 1 at 3.26 and 1 at 3.28 Å) and 5 Cs (1 at 3.61, 2 at 3.78 and 2 at 3.82 Å)"}, "lowest_mixture_of_other_formulas": [{"formula": "CsK3Se2", "space_group": "Pmc2_1", "share_of_atoms": 0.667, "formation_energy_eV_per_atom": -1.304, "structure_is_from": "Alexandria"}, {"formula": "Cs2Se", "space_group": "Pnma", "share_of_atoms": 0.333, "formation_energy_eV_per_atom": -1.319, "structure_is_from": "the Materials Project"}], "energy_above_that_mixture_meV_per_atom": -31}, "notes_on_the_results": {"notes": ["Another structure of this formula, one built by analogy with a form of CsNaSe, in space group P4/nmm, lies 23 meV per atom above the crystal.", "The relaxed crystal is itself among the listed phases, one from OQMD.", "No moments survive from a start with parallel spins.", "The band gap is direct, at Γ."], "on_the_method": {"known_error": "On compounds with a large volume per atom in our tests, it missed measured formation enthalpies by 0.06 eV per atom and volumes by 1.7% on average. Its competing phases and elements may have used any of our builds. Put on one zero, their energies agreed within 0.13 meV per atom in nine of ten, but about one magnetic run in fifty ended in another state."}}, "run_times": {"relaxation_and_ground_state": ["The learned potential PET-MAD, first guess at the structure, which DFT may not use (12 atoms): 17 s on 4 vCPUs (AMD EPYC).", "r²SCAN+rVV10 single point (12 atoms, 24 k-points, spin-polarised): 26 s on 4 vCPUs (Intel Xeon).", "r²SCAN+rVV10 relaxation, 2 runs (12 atoms): 6 s (90 k-points, 2 steps) and 11 s (24 k-points, 6 steps) on 16 vCPUs.", "r²SCAN+rVV10 single point with band energies (12 atoms, 24 k-points, bands at 35 k-points): 12 s on 16 vCPUs (Intel Xeon).", "r²SCAN+rVV10 single point with band energies, 2 runs (12 atoms, 24 k-points): 15 s (bands at 6 k-points) and 21 s (bands at 9 k-points) on 4 vCPUs (Intel Xeon).", "Together these used 13 vCPU-minutes."]}}